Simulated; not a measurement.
{"formula": "Zn2GeSiN4", "space_group": "I-4", "property": "point defect", "of": {"defect": "P on Si's site"}, "method": {"name": "r²SCAN supercell at one k-point, searched from several starting structures in PBEsol, corrected for its size, and set against HSE06's band edges", "program": "VASP 6.6.1, with our DFT code for the band edges and the permittivity, and pydefect 0.10.1 for the correction", "known_error": "Twenty donors' levels were 0.15 eV from measured ones on average, but the seven deeper than 0.1 eV were 0.4 off and the worst 1.4; formation energies were 0.5 eV off for Schottky and Frenkel pairs, nearly all in halides, and a like calculation of neutral oxygen vacancies was 0.8 eV off."}, "notes": ["Charges from +1 to −1 were calculated, in a supercell of 80 atoms whose images lie 9.6 Å apart. There, at one mean-value k-point, away from Γ, VASP relaxed ten defect structures with PBEsol, and then, with r²SCAN, the best at each charge that the defect held. A relaxation stops, often at its first step in the second functional, once it is predicted to gain under 4 meV more in the first or 8 meV in the second, and that gain is counted. One that runs out of steps may have up to 50 meV left. The size correction (after Kumagai and Oba) uses a static permittivity of 9.5 to 9.8 by axis.", "The remaining notes are on the crystal's structure and ground state.", "The gap in r²SCAN is typically 20 to 30% too narrow, by our tests."], "caution": "Some of these results are doubtful; see the notes after them.", "values": {"host_band_gap_eV": 4.0, "stable_charges": [1, 0], "transition_levels": [{"charges": "+1/0", "above_valence_band_eV": 3.96, "below_conduction_band_eV": 0.04, "kind": "shallow donor"}], "formation_energy_with_fermi_level_at_valence_band_top_eV": {"+1": -2.26, "0": 1.7}, "formation_energy_with_fermi_level_in_mid_gap_eV": -0.26, "growth_for_these_energies": {"chemical_potentials_from_elements_at_0_K_eV": {"P": -1.26, "Si": -2.52}, "in_equilibrium_with": ["the phases into which the crystal would decompose, in its place", "elemental Ge", "elemental Zn", "solid ZnGeN₂ from the Materials Project", "solid ZnSiN₂ from the Materials Project", "solid Zn₂PN₃ from the Materials Project"]}}, "structure": {"cell": {"a": 4.496, "c": 8.515}, "sites": [["Zn", "2a", 0, 0, 0], ["Zn", "2c", 0, 0.5, 0.25], ["Ge", "2b", 0, 0, 0.5], ["Si", "2d", 0, 0.5, 0.75], ["N", "8g", 0.2059, 0.2607, 0.6299]], "relaxed_in": "r²SCAN", "starting_structure": "a calculated one from the Open Quantum Materials Database"}, "ground_state": {"method": "r²SCAN", "program": "our DFT code", "energy_above_hull_meV_per_atom": 9, "magnetic_order": "none"}, "notes_on_the_results": {"notes": ["Aligned by the mean electrostatic potential, HSE06's valence-band top lies 0.70 eV below r²SCAN's, and its conduction-band bottom 0.25 eV above r²SCAN's, whose gap is 3.05 eV with the supercell's settings. Unless it is said below, a deep level stays put while those edges move, so its depth changes by that edge's shift.", "The level (+1/0) is shallow: no deeper state of its electron was found by a search that began in PBEsol, and a hydrogen-like model with a calculated band mass of 0.27 free-electron masses binds it by roughly 0.04 eV.", "At a charge of +1, it has 4 N at 1.67 Å, where Si had 4 N at 1.75 Å.", "By these energies the crystal can't form from N₂ at 1000 K and 1 bar (−1.03 eV for N), so, of the growths that its competing phases allow, the one that needs the least of that gas is taken, whether or not it is the best. These energies put the crystal 9 meV per atom above its competing phases of other formulas, which is within the functional's error, so it is taken as level with them, which narrows the chemical potentials' range or fixes them.", "At a charge of −1 the extra electrons spread widely from each of the search's usual starting structures that settled in PBEsol, whose conduction band lies too low. So three distorted starting structures were relaxed again at a k-point where that band lies 0.95 eV higher. The lowest structure that kept those electrons localised was relaxed in r²SCAN at the usual k-point, and kept them there too.", "With the Fermi level at the valence-band top, the formation energy is 7.39 eV at a charge of −1. By these runs that charge is never stable, and in a larger cell the defect may not keep it.", "With the Fermi level less than 2.26 eV above the valence-band top its energy is below zero, so it would form until it had pushed the Fermi level back.", "Only the nearest neighbours are listed, so longer bonds may be left out. HSE06 often makes so wide a gap too narrow, by a few tenths of an eV or, in the widest, by over 2 eV, so levels may lie further from one edge or both than is given, and one just inside the true gap may be missed. The edges' error also passes into the formation energies of charged states, and of those with a shallow or localised carrier.", "Another form of this crystal is 4 meV per atom lower, so this one may be unstable to a distortion that this supercell can't hold."]}, "run_times": {"this_property": ["Our DFT code, r²SCAN single point (8 atoms, 5×5×5 k-mesh): 5 s on 4 vCPUs (AMD EPYC).", "Our DFT code, HSE06 single point with band energies (8 atoms, 75 k-points, bands at 3 k-points): 25 s on 16 vCPUs (AMD EPYC).", "Our DFT code, r²SCAN single point with band energies (8 atoms, 245 k-points, bands at 4 k-points): 7 s on 4 vCPUs (AMD EPYC).", "Our DFT code, r²SCAN DFPT Γ-point phonons, permittivity and Born charges with their ground state (8 atoms, 5×5×5 k-mesh, further k-points of its own for the field's response): 21 s on 16 vCPUs (Intel Xeon).", "pydefect, finite-size charge corrections, 13 runs: 2 to 5 s each on 4 vCPUs (AMD EPYC), summing to 34 s.", "Its runs, timed or not, include those on the perfect crystal, and any on an element, but not those behind its hull of competing phases."]}}